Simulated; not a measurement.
{"formula": "Y6SnP2S3", "space_group": "C2/m", "property": "orbital make-up of the electronic states", "method": {"name": "r²SCAN, with Löwdin's projections of the states", "program": "our DFT code", "known_error": "In our tests on 61 crystals, our DFT code and VASP agreed within 0.05 eV on a centre and 1 point on a share nine times in ten, but another choice of orbitals often changes a share by 10 to 60% of itself, and typically moves a centre by 0.1 eV, or by 0.3 for an early metal's d and 0.7 for a metal's p."}, "notes": ["Our DFT code projects the states on free atoms' orbitals, made orthogonal by Löwdin's method, and our own script averages over energy, so counts and shares are approximate.", "A shell's centre is the mean energy of the middle 80% of its filled states, over all its element's atoms, and its marks are the means around their 10% and 90% points. Its count includes its share of the bonds, so a formally empty shell has one too.", "Energies are from the Fermi level, and states are counted down to −17 eV. A shell may have gaps between its marks, so its centre is a mean and needn't be a level. Weight in a distant band can pull a mark far out, and the centre too.", "Densities of states are of both spins, and are converged to about 5%, except beside narrow peaks and in dips. Those at the Fermi level are averaged over about 0.1 eV, so beside a steep edge they take in its tail.", "The rest of the states lies in shells that aren't named, such as most elements' outer s, or in no orbital, as between the atoms. Most metals' empty p shells aren't projected on, so their neighbours' counts and shares take in part of that weight.", "The d shell of Y is wide enough to take in part of the neighbours' states, so its weight in the filled states and at the Fermi level can be too high.", "These states are calculated without spin–orbit coupling, which would split Sn 5p."], "structure": {"cell": {"a": 17.607, "b": 4.017, "c": 8.116, "beta": 102.94}, "sites": [["Y", "4i", 0.1704, 0, 0.5785], ["Y", "4i", 0.1718, 0, 0.095], ["Y", "4i", 0.4974, 0, 0.7342], ["Sn", "2a", 0, 0, 0], ["P", "4i", 0.3321, 0, 0.6636], ["S", "2c", 0, 0, 0.5], ["S", "4i", 0.3333, 0, 0.1683]], "relaxed_in": "r²SCAN", "starting_structure": "a calculated one from the Alexandria database"}, "values": {"filled_shells": {"Y 4d": {"electrons_per_atom": 2.0, "centre_eV": null, "lower_mark_eV": null, "upper_mark_eV": -0.6}, "Sn 5s": {"electrons_per_atom": 1.3, "centre_eV": -7.53, "lower_mark_eV": -8.0, "upper_mark_eV": -5.8}, "Sn 5p": {"electrons_per_atom": 3.1, "centre_eV": -1.8, "lower_mark_eV": -3.9, "upper_mark_eV": -0.9}, "P 3p": {"electrons_per_atom": 4.0, "centre_eV": -3.32, "lower_mark_eV": -4.4, "upper_mark_eV": -2.5}, "S 3p": {"electrons_per_atom": 4.7, "centre_eV": -5.08, "lower_mark_eV": -5.9, "upper_mark_eV": -3.9}}, "states_at_the_fermi_level_per_eV_per_atom": 0.29, "mean_states_per_eV_per_atom_in_ranges_from_the_fermi_level": {"−1.5 to 0 eV": 0.24, "−0.3 to 0 eV": 0.25, "0 to 0.3 eV": 0.33, "0 to 1.5 eV": 0.46}, "shares_at_the_fermi_level_percent": {"Y 4d": 76, "Sn 5p": 9, "S 3p": 6, "P 3p": 4, "the rest": 6}, "states_at_the_fermi_level_per_eV_per_atom_of_its_element": {"Y 4d": 0.45, "Sn 5s": 0.003, "Sn 5p": 0.33, "P 3p": 0.062, "S 3p": 0.065}}, "ground_state": {"method": "r²SCAN", "program": "our DFT code", "energy_above_hull_meV_per_atom": 51, "magnetic_order": "none"}, "notes_on_the_results": {"notes": ["Part of Y 4d lies far down, among the s bands, which pull its lower mark down to −9.5 eV, and can pull its centre too, which comes out at −3.55 eV, so neither is given as a value.", "Within 1.5 eV of the Fermi level the density of states, per eV and atom and averaged over about 0.1 eV, is highest (0.69) at the upper end of that range. Within 1.5 eV of the Fermi level it is lowest (0.15) at −0.80 eV."]}, "run_times": {"this_property": ["Our DFT code, r²SCAN single point with density of states (12 atoms, 405 k-points, 2,601-point k-mesh for the density of states): 72 s on 16 vCPUs (AMD EPYC)."]}}